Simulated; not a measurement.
{"material": "amorphous SiO₂/largely crystalline HfO₂ with an oxide layer of 75% Sc and 25% Y", "family": "dipole layers between amorphous silica and largely crystalline hafnia", "design": {"dopant": "Y", "codopant": "Sc", "share": 75}, "added_cations_1e14_per_cm2": {"Sc": 5.44, "Y": 1.81}, "method": "Learned potentials made this structure. NEP89 quenched the two films, and PET-MAD relaxed them, and then, with every mass set to 25 u, melted the middle of the stack at 5000 K, held it at 3200 K for 4.5 ps, cooled it to 1400 K in 9 ps and then to 100 K, and relaxed it. r²SCAN at 500 eV (PAW, Γ point, dipole correction) then relaxed it for up to 12 steps, towards 0.12 eV/Å. Atoms tagged 0 stayed where the potentials put them, and those tagged 2 moved as one body. The undoped stacks' and crystalline oxides' values were calculated beforehand in the DFT code, with the same PAW files. A threshold shift is the vacuum step of a blank, which is the same stack with a layer of HfO₂, less this stack's.", "check_against_measurements": "This method missed its check: for six elements, differences between mean shifts were 0.32 V off, where 0.25 was allowed and predicting no change gives 0.44. That supports a large change's direction, and not its size. The other quantities are unchecked. Measured with Sc alone, in other stacks: −0.05 V for a whole film of its oxide, with fixed charge taken out (Adachi et al., ECS Transactions 11(4), 157, 2007). Measured with Y alone, in other stacks: −0.14 V for 0.1 nm of its oxide, and −0.22 V for 0.7 nm (Zheng et al., IEEE Transactions on Electron Devices, 2022).", "limits": "There is no silicon channel, gate metal or fixed charge, and the layer was put at the interface by hand. The potentials have no explicit long-range electrostatics. PET-MAD's energies favour large dipoles more than r²SCAN's do, so it probably exaggerates differences between layers. The slab's free faces can set its gap. The melt's height is fixed by an assumed volume for each oxide, which the added thickness mostly repeats.", "note": "This is one small glass. Its step scatters from glass to glass by 0.6 to 1.2 V, depending on the layer, so only the mean of many is a prediction. A state's shares are as the DFT code divides it among the atoms, and another division would give other shares.", "zero_of_the_shifts": "The blank only adds HfO₂ to HfO₂, which should shift nothing, yet its vacuum step lies 0.26 ± 0.05 V from that of the stack with no layer, for an unknown cause. So the zero of these shifts is unsure by about that much, and those from the blank were mostly more negative than the measured ones. This layer's mean shift is negative from the blank and positive from the stack with no layer, so the calculation doesn't show which way it moves a threshold.", "threshold_shift_of_all_cells_V": {"mean": -0.136, "standard_error": 0.066, "cells": 128, "mean_from_the_stack_with_no_layer": 0.129}, "r2SCAN": {"vacuum_step_hafnia_less_silica_eV": -0.647, "slab_gap_eV": 4.367, "highest_filled_state_shares": {"O": 0.95, "Si": 0.0, "Hf": 0.03, "Sc": 0.01, "Y": 0.01}, "lowest_empty_state_shares": {"O": 0.42, "Si": 0.02, "Hf": 0.27, "Sc": 0.27, "Y": 0.03}, "threshold_shift_V": -0.941, "largest_force_left_eV_per_angstrom": 0.303, "dopants": {"Sc": {"effective_coordination_number": 4.91, "oxygen_bond_angstrom": 2.073, "share_of_its_oxygens_on_Si": 0.28, "share_of_its_oxygens_on_Hf": 0.84}, "Y": {"effective_coordination_number": 4.98, "oxygen_bond_angstrom": 2.218, "share_of_its_oxygens_on_Si": 0.36, "share_of_its_oxygens_on_Hf": 0.73}}, "Si_O_Si_bridges": 44, "oxygens_on_one_Si": 8, "O_O_bonds": 0}, "structure_from_the_learned_potentials": {"cell_angstrom": [10.5, 10.5, 29.0], "elements": "O Si O O Si O O O O O O O Si Si O O Si Si O O Si O O O O O O Si Si O Si Si O Si Si Si O Si O O O Si Si O O O O O Si Si O O Si Si O O O O O O Si O O O O Si O O O O Si O O O O Hf O O Hf O O O O O O O Hf O O O O O O Hf O O O O Hf O O O Hf Hf O O Hf Hf O O O O O O O O Hf O Hf O Hf Hf O Hf O Hf O Hf O Hf Hf O Hf O O Hf O Hf Hf O O Hf O Hf Sc Sc Sc O O O O Sc O O O O O O Y Sc O Y O Sc", "tags": "11101010001001110000010010011111101100010101111100010010000101001011001012222211221111222121212211221211112221111112122212222121211121212221121111111111111111111111", "positions_angstrom": [[2.261, 5.178, 10.313], [4.132, 6.648, 13.231], [10.193, 1.724, 11.078], [10.174, 3.996, 5.338], [6.179, 3.067, 11.381], [6.128, 1.006, 5.816], [5.77, 1.848, 10.35], [4.032, 7.667, 8.439], [0.287, 7.834, 7.653], [8.171, 8.088, 8.003], [5.743, 3.269, 12.952], [9.475, 1.37, 5.729], [5.433, 10.312, 6.71], [2.897, 3.886, 9.485], [9.848, 8.629, 9.993], [8.261, 0.149, 12.116], [9.619, 8.668, 8.403], [2.504, 10.096, 6.971], [2.319, 4.42, 5.716], [2.261, 8.677, 6.169], [0.765, 8.012, 6.109], [7.01, 6.914, 10.145], [1.303, 0.606, 6.598], [10.314, 9.224, 5.498], [10.476, 7.155, 12.114], [5.412, 8.695, 6.392], [7.575, 3.194, 5.64], [2.684, 4.458, 11.725], [2.881, 9.234, 12.02], [3.765, 3.496, 10.893], [6.649, 5.943, 11.411], [8.6, 1.346, 11.15], [10.114, 4.123, 9.97], [4.936, 7.294, 7.135], [3.71, 0.394, 14.257], [0.556, 2.993, 10.636], [6.409, 2.52, 7.942], [6.594, 1.3, 9.003], [6.242, 6.45, 7.582], [1.732, 2.73, 9.517], [8.523, 5.543, 8.561], [0.538, 8.129, 10.987], [10.264, 0.127, 6.382], [8.078, 1.106, 9.616], [1.338, 3.518, 12.078], [4.437, 6.66, 14.815], [7.892, 8.117, 14.223], [7.784, 5.618, 12.519], [9.132, 2.937, 6.046], [0.816, 5.0, 5.97], [6.099, 10.469, 8.193], [1.756, 7.66, 9.961], [6.217, 2.586, 6.317], [9.75, 4.507, 8.435], [3.189, 5.279, 12.995], [9.269, 3.171, 7.65], [0.504, 5.069, 7.568], [4.152, 6.164, 6.258], [0.719, 6.55, 5.406], [3.787, 9.081, 10.683], [3.755, 4.588, 6.489], [3.115, 1.817, 14.778], [2.544, 9.824, 8.563], [3.454, 4.271, 8.053], [1.295, 9.375, 11.744], [7.463, 6.754, 8.575], [6.207, 4.537, 10.69], [7.815, 2.724, 11.717], [3.888, 0.28, 6.569], [4.923, 3.544, 5.99], [3.016, 8.502, 9.378], [9.679, 10.195, 7.845], [4.064, 9.353, 17.917], [2.853, 2.411, 21.642], [0.128, 2.402, 21.837], [4.258, 7.652, 22.132], [2.886, 0.654, 23.593], [8.137, 0.654, 23.594], [0.623, 7.674, 17.469], [9.307, 3.023, 17.718], [0.121, 5.899, 21.842], [8.131, 4.153, 23.608], [9.41, 4.132, 20.037], [9.779, 4.78, 13.986], [7.245, 1.478, 17.948], [7.312, 4.996, 15.354], [9.504, 4.149, 22.133], [2.882, 4.151, 23.603], [0.447, 0.648, 23.652], [4.755, 4.116, 16.151], [2.845, 5.897, 21.645], [0.502, 2.094, 16.102], [8.095, 5.897, 21.647], [8.651, 5.823, 19.226], [8.104, 2.413, 21.647], [0.128, 9.397, 21.834], [3.841, 0.556, 20.033], [1.802, 7.345, 19.236], [1.595, 2.402, 23.225], [8.134, 7.65, 23.598], [10.28, 5.77, 18.017], [5.693, 7.657, 23.662], [6.308, 5.187, 17.043], [0.665, 3.814, 17.493], [2.417, 4.804, 18.084], [7.11, 4.378, 18.724], [4.258, 4.153, 22.132], [6.846, 2.405, 23.229], [5.374, 9.402, 21.841], [3.282, 0.098, 12.747], [6.693, 9.481, 19.01], [9.188, 0.789, 19.957], [9.194, 7.592, 20.045], [4.198, 7.709, 20.051], [9.419, 8.879, 17.805], [0.443, 7.65, 23.657], [7.964, 3.842, 13.836], [5.697, 0.653, 23.655], [9.509, 7.648, 22.13], [5.69, 4.153, 23.661], [2.861, 9.18, 19.504], [4.263, 0.655, 22.129], [2.882, 7.65, 23.6], [6.841, 5.902, 23.233], [5.379, 2.406, 21.84], [8.217, 2.547, 19.325], [5.371, 5.905, 21.846], [4.231, 8.189, 16.316], [2.852, 9.4, 21.644], [3.333, 5.997, 19.448], [8.185, 8.299, 16.253], [1.438, 4.432, 15.716], [1.594, 9.398, 23.225], [4.162, 4.17, 19.991], [8.104, 9.4, 21.645], [3.417, 2.388, 19.343], [0.44, 4.149, 23.659], [9.514, 0.649, 22.127], [6.844, 9.402, 23.227], [1.637, 2.3, 18.531], [7.082, 2.365, 15.164], [1.59, 5.897, 23.229], [4.613, 6.385, 17.574], [8.501, 9.45, 19.516], [3.142, 5.354, 16.231], [8.763, 1.721, 16.167], [5.164, 2.668, 14.833], [9.967, 7.428, 15.705], [1.457, 9.614, 18.065], [5.307, 0.588, 14.288], [7.582, 6.735, 17.597], [5.757, 0.1, 17.745], [3.235, 9.772, 15.334], [6.084, 9.03, 16.224], [5.367, 6.601, 12.208], [4.163, 1.623, 17.645], [9.316, 2.325, 14.177], [2.328, 7.288, 16.453], [7.314, 10.218, 13.942], [9.35, 6.752, 13.685], [8.481, 10.313, 15.756], [2.155, 0.82, 16.808], [3.204, 7.937, 12.94], [0.556, 3.246, 14.302]]}, "structure_after_r2SCAN": {"cell_angstrom": [10.5, 10.5, 29.0], "elements": "O Si O O Si O O O O O O O Si Si O O Si Si O O Si O O O O O O Si Si O Si Si O Si Si Si O Si O O O Si Si O O O O O Si Si O O Si Si O O O O O O Si O O O O Si O O O O Si O O O O Hf O O Hf O O O O O O O Hf O O O O O O Hf O O O O Hf O O O Hf Hf O O Hf Hf O O O O O O O O Hf O Hf O Hf Hf O Hf O Hf O Hf O Hf Hf O Hf O O Hf O Hf Hf O O Hf O Hf Sc Sc Sc O O O O Sc O O O O O O Y Sc O Y O Sc", "tags": "11101010001001110000010010011111101100010101111100010010000101001011001012222211221111222121212211221211112221111112122212222121211121212221121111111111111111111111", "positions_angstrom": [[2.204, 5.139, 10.255], [4.137, 6.614, 13.072], [10.244, 1.634, 10.977], [10.174, 3.996, 5.338], [6.277, 3.031, 11.375], [6.128, 1.006, 5.816], [5.802, 1.81, 10.371], [4.032, 7.667, 8.439], [0.287, 7.834, 7.653], [8.171, 8.088, 8.003], [5.896, 3.23, 12.955], [9.475, 1.37, 5.729], [5.433, 10.312, 6.71], [2.879, 3.855, 9.453], [9.88, 8.629, 9.99], [8.275, 0.095, 11.971], [9.619, 8.668, 8.403], [2.504, 10.096, 6.971], [2.319, 4.42, 5.716], [2.261, 8.677, 6.169], [0.765, 8.012, 6.109], [7.015, 6.923, 10.123], [1.303, 0.606, 6.598], [10.314, 9.224, 5.498], [10.61, 7.122, 12.07], [5.412, 8.695, 6.392], [7.575, 3.194, 5.64], [2.652, 4.433, 11.661], [2.968, 9.264, 11.942], [3.755, 3.493, 10.847], [6.678, 5.882, 11.33], [8.644, 1.314, 11.055], [10.126, 4.082, 9.952], [4.936, 7.294, 7.135], [3.853, 0.489, 14.054], [0.57, 2.925, 10.562], [6.409, 2.52, 7.942], [6.594, 1.3, 9.003], [6.242, 6.45, 7.582], [1.739, 2.68, 9.435], [8.523, 5.543, 8.561], [0.595, 8.14, 10.965], [10.264, 0.127, 6.382], [8.105, 1.117, 9.524], [1.352, 3.437, 12.001], [4.543, 6.574, 14.611], [8.157, 8.094, 14.06], [7.832, 5.582, 12.404], [9.132, 2.937, 6.046], [0.816, 5.0, 5.97], [6.099, 10.469, 8.193], [1.788, 7.647, 9.932], [6.217, 2.586, 6.317], [9.75, 4.507, 8.435], [3.128, 5.297, 12.902], [9.269, 3.171, 7.65], [0.504, 5.069, 7.568], [4.152, 6.164, 6.258], [0.719, 6.55, 5.406], [3.862, 9.054, 10.615], [3.755, 4.588, 6.489], [3.204, 1.903, 14.509], [2.544, 9.824, 8.563], [3.454, 4.271, 8.053], [1.375, 9.405, 11.69], [7.463, 6.754, 8.575], [6.248, 4.471, 10.62], [7.916, 2.713, 11.614], [3.888, 0.28, 6.569], [4.923, 3.544, 5.99], [3.028, 8.501, 9.356], [9.679, 10.195, 7.845], [4.484, 9.469, 17.52], [3.39, 2.511, 21.201], [0.664, 2.503, 21.396], [4.794, 7.752, 21.691], [3.422, 0.754, 23.152], [8.674, 0.755, 23.152], [0.858, 7.735, 17.26], [9.502, 3.056, 17.383], [0.658, 5.999, 21.4], [8.668, 4.254, 23.167], [9.919, 4.181, 19.613], [9.9, 4.688, 13.863], [7.412, 1.409, 18.001], [7.544, 5.345, 15.127], [10.041, 4.25, 21.692], [3.418, 4.251, 23.162], [0.983, 0.748, 23.211], [4.917, 4.246, 16.049], [3.381, 5.997, 21.204], [0.604, 1.963, 15.863], [8.631, 5.997, 21.206], [8.979, 5.888, 18.961], [8.641, 2.513, 21.206], [0.665, 9.498, 21.392], [4.34, 0.694, 19.579], [2.234, 7.441, 18.916], [2.132, 2.502, 22.784], [8.671, 7.75, 23.157], [10.586, 5.815, 17.731], [6.229, 7.757, 23.221], [6.569, 5.236, 16.809], [0.884, 3.845, 17.352], [2.649, 4.869, 17.858], [7.464, 4.426, 18.494], [4.794, 4.254, 21.691], [7.383, 2.505, 22.788], [5.91, 9.502, 21.399], [3.503, 0.153, 12.533], [7.276, 9.218, 18.045], [9.672, 0.868, 19.54], [9.704, 7.754, 19.542], [4.674, 7.799, 19.639], [9.827, 9.162, 17.333], [0.979, 7.751, 23.216], [8.018, 3.884, 13.761], [6.234, 0.754, 23.214], [10.046, 7.748, 21.688], [6.227, 4.254, 23.22], [3.324, 9.262, 19.122], [4.8, 0.756, 21.687], [3.419, 7.75, 23.159], [7.378, 6.003, 22.791], [5.915, 2.506, 21.398], [8.52, 2.623, 19.056], [5.907, 6.005, 21.405], [4.346, 8.205, 15.978], [3.388, 9.501, 21.203], [3.745, 6.084, 19.061], [8.321, 8.325, 16.123], [1.594, 4.323, 15.548], [2.131, 9.498, 22.784], [4.662, 4.248, 19.534], [8.64, 9.501, 21.204], [3.935, 2.476, 18.828], [0.977, 4.249, 23.218], [10.051, 0.75, 21.686], [7.381, 9.502, 22.786], [2.067, 2.344, 18.209], [7.211, 2.784, 15.395], [2.127, 5.998, 22.788], [4.845, 6.485, 17.269], [8.888, 9.59, 19.046], [3.255, 5.379, 15.962], [8.938, 1.726, 15.924], [5.27, 2.638, 15.021], [10.118, 7.406, 15.564], [1.831, 9.668, 17.795], [5.452, 0.66, 14.279], [7.86, 6.751, 17.434], [6.2, 0.068, 17.079], [3.327, 9.827, 15.061], [6.182, 8.814, 15.612], [5.343, 6.523, 12.033], [4.579, 1.696, 17.038], [9.307, 2.271, 14.007], [2.455, 7.293, 16.136], [7.243, 9.944, 13.682], [9.508, 6.677, 13.669], [8.117, 10.419, 15.628], [2.335, 0.86, 16.529], [3.283, 7.966, 12.87], [0.625, 3.142, 14.15]]}, "run_times": ["melt and quench of 2 cells with the learned potential PET-MAD, 64 runs (164 atoms): 3,015 to 5,520 s each on 4 vCPUs (AMD EPYC, Intel Xeon).", "r²SCAN relaxation, 128 runs (164 atoms): 101 to 997 s each on 16 vCPUs (AMD EPYC, Intel Xeon).", "HSE06 single point, 4 runs (164 atoms): 421 to 898 s each on 16 vCPUs (AMD EPYC, Intel Xeon)."]}